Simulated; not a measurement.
{"formula": "K2PbVCl8", "space_group": "P2/m", "property": "refractive index and optical absorption", "method": {"name": "r²SCAN+U+rVV10 by independent particles, moved to HSE06's gap, without excitons, local fields, phonons or spin–orbit coupling", "program": "dft", "known_error": "We have no test on magnets, and in our tests on 54 other crystals with direct gaps over 1.2 eV, it missed the refractive index measured below the gap by 3% on average."}, "notes": ["HSE06 can hold up moments and open a false gap in a compound that is really a metal, as many with one d electron or a mixed valence are.", "The onsets share the error of HSE06's gap. In our tests on 44 magnetic insulators of 3d metals, HSE06 missed the measured gap, mostly an edge of absorption, by 0.7 eV on average, and was usually too wide.", "The remaining notes are on the crystal's structure and ground state.", "In our tests on five chlorides and bromides, the gap in r²SCAN with a U was up to 1.5 eV too narrow.", "r²SCAN+U+rVV10 can choose the wrong magnetic order, or give one to a crystal that really has none.", "A U can give moments to a compound with one d electron that really has none, as it does the metal SrVO₃, and VO₂, whose ions really pair."], "caution": "Some of these results are doubtful; see the notes after them.", "structure": {"cell": {"a": 5.923, "b": 8.301, "c": 7.184, "beta": 88.05}, "sites": [["K", "2i", 0, 0.2634, 0], ["Pb", "1g", 0.5, 0, 0.5], ["V", "1h", 0.5, 0.5, 0.5], ["Cl", "2m", 0.2372, 0, 0.1896], ["Cl", "2n", 0.3142, 0.5, 0.2272], ["Cl", "4o", 0.2568, 0.2992, 0.6178]], "relaxed_in": "r²SCAN+U+rVV10 (U = 1 eV on V)", "starting_structure": "a calculated one from the Alexandria database"}, "values": {"refractive_index_at_long_wavelengths": 1.95, "electronic_permittivity": 3.79, "refractive_index_at_589_nm": 2.14, "refractive_index_at_589_nm_by_polarisation": {"at 44° from c": 1.99, "along b": 2.1, "at 42° from a": 2.3}, "birefringence_at_long_wavelengths": 0.172, "birefringence_at_589_nm": 0.313, "abbe_number": null, "onset_of_direct_absorption_at_1_per_μm_eV": 1.39, "onset_above_band_gap_eV": 0.13, "onset_of_direct_absorption_at_10_per_μm_eV": 2.33, "direct_absorption_at_589_nm_per_μm": 0.78, "efficiency_of_an_ideal_solar_cell_0.5_μm_thick_by_direct_absorption_percent": 24.1}, "ground_state": {"method": "r²SCAN+U+rVV10", "program": "dft", "energy_above_hull_meV_per_atom": 120, "magnetic_order": "antiferromagnetic", "kind_of_order_is_decided_in_this_method": false}, "notes_on_the_results": {"notes": ["Every transition is moved up by 0.82 eV, which makes the least direct gap 1.36 eV, as in HSE06. The band gap in HSE06 is 1.26 eV, and without phonons nothing is absorbed between the two.", "The transition across r²SCAN+U+rVV10's least direct gap is forbidden or nearly so: its Kane energy 2|p|²/m is under 0.01 eV. No transition at that point up to 3.0 eV higher has a mean Kane energy of 1 eV.", "Some polarisation reaches 1 per μm at 1.38 eV, but from 1.87 to 2.10 eV none does, and only at 2.24 eV do they all. The first polarisation lies along b and the last at 32° from c, 90° apart. In between, the strongest absorption falls back to 0.40 per μm, at 1.98 eV.", "Up to 8 eV, the mean ε₂, smoothed by 0.1 eV, has 7 peaks, of which the lowest in energy and the most prominent are 0.75 at 1.5 eV, 1.6 at 2.4 eV, 1.9 at 3.3 eV and 4.5 at 6.4 eV.", "Light of 589 nm lies above the direct gap, so the index there is the real part of a complex one, which we haven't tested and which can change fast with the wavelength. The mean index doesn't rise from 656 nm to 486, where it is 1.98 and 1.92, so it has no Abbe number.", "Sunlight (AM1.5G) offers 37.1 mA/cm² above the band gap of 1.26 eV, of which a film 500 nm thick on a mirror, with no reflection at its front, absorbs 27.4 by direct transitions. With only the radiative loss of a perfect absorber with that gap, a film's efficiency would be 24.1%. That is as uncertain as the absorption near the edge.", "The shift exceeds the gap that it corrects, so the strength of the absorption near the edge is uncertain. Where that absorption is strong, the index is uncertain too, even at long wavelengths. In a magnet one shift for all transitions is crude, and those within an ion's own shell, which colour many such crystals, are missing. If p, d or f levels of Pb form a band edge, spin–orbit coupling mixes them, which can brighten a weak or forbidden transition, though not one that parity forbids, and can shrink the spread between polarisations.", "A weaker band lies below the main absorption, and the onset at 1 per μm may be either's.", "The remaining notes are on the crystal's structure and ground state.", "The magnetic order is undecided, since the lowest states are too close to rank with confidence."]}, "run_times": {"this_property": ["HSE06 single point with band energies (24 atoms, 12 k-points, bands at 7 k-points, spin-polarised): 28 s on 32 vCPUs (AMD EPYC).", "r²SCAN+U+rVV10 single point with independent-particle optics (24 atoms, 60 k-points, 30-point k-mesh for the optics, 235 bands, k·p interpolation between the k-points, spin-polarised): 65 s on 16 vCPUs (AMD EPYC).", "r²SCAN+U+rVV10 single point with independent-particle optics (24 atoms, 60 k-points, 1 k-point for the optics, 48 empty bands, spin-polarised): 40 s on 16 vCPUs (AMD EPYC).", "Together these used 43 vCPU-minutes."]}}